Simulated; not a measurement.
{"material": "amorphous SiO₂/largely crystalline HfO₂ with an oxide layer of Ho, at 3.6×10¹⁴ cations/cm²", "family": "thinner and thicker dipole layers between amorphous silica and largely crystalline hafnia", "design": {"dopant": "Ho", "codopant": null, "share": 50, "cations": 4}, "added_cations_1e14_per_cm2": {"Ho": 3.63}, "method": "Learned potentials made this structure. NEP89 quenched the two films, and PET-MAD relaxed them, and then, with every mass set to 25 u, melted the middle of the stack at 5000 K, held it at 3200 K for 4.5 ps, cooled it to 1400 K in 9 ps and then to 100 K, and relaxed it. r²SCAN in our DFT code at 500 eV (PAW, Γ point, dipole correction) then relaxed it for up to 12 steps, towards 0.12 eV/Å. Atoms tagged 0 stayed where the potentials put them, and those tagged 2 moved as one body. The undoped stacks' and crystalline oxides' values were calculated beforehand in our DFT code, with the same PAW files. A threshold shift is the vacuum step of a blank, which is the same stack with a layer of HfO₂, less this stack's. The learned potential is poor for open 4f shells, so it melted Y in place of Ho, and only the DFT relaxation tells the two apart. There Ho is trivalent, with its 4f electrons held in the core, so their levels are left out of the gap. The blank's layer has as many cations as this one. What HSE06 adds to the blank is taken from a blank with eight. No cell was tested for whether bonds still join the silica to the hafnia.", "check_against_measurements": "At this dose the method failed its check. With La, Al and Y, mean shifts from the blank were 0.165 V off, where predicting no shift gives 0.166, though the three came out in the measured order. From the stack with no layer, which wasn't the check's zero, they were 0.05 V off. The measured values were interpolated or scaled from other doses, and the other elements and quantities are unchecked at this one. No measured shift was compared for Ho.", "limits": "There is no silicon channel, gate metal or fixed charge, and the layer was put at the interface by hand. The potentials have no explicit long-range electrostatics. PET-MAD's energies favour large dipoles more than r²SCAN's do, so it probably exaggerates differences between layers. The slab's free faces can set its gap. The melt's height is fixed by an assumed volume for each oxide, which the added thickness mostly repeats.", "note": "This is one small glass. Its step scatters from glass to glass by 0.6 to 1.2 V, depending on the layer, so only the mean of many is a prediction. A state's shares are as our DFT code divides it among the atoms, and another division would give other shares.", "caution": "Some of these results are doubtful; see the notes after them.", "zero_of_the_shifts": "The blank only adds HfO₂ to HfO₂, which should shift nothing, yet its vacuum step lies 0.21 ± 0.05 V from that of the stack with no layer, for an unknown cause. So the zero of these shifts is unsure by about that much, and those from the blank were mostly more negative than the measured ones. This layer's mean shift is negative from the blank and positive from the stack with no layer, so the calculation doesn't show which way it moves a threshold.", "threshold_shift_of_all_cells_V": {"mean": -0.063, "standard_error": 0.062, "cells": 128, "mean_from_the_stack_with_no_layer": 0.15}, "r2SCAN": {"vacuum_step_hafnia_less_silica_eV": -0.918, "slab_gap_eV": 4.302, "highest_filled_state_shares": {"O": 0.95, "Si": 0.0, "Hf": 0.04, "Ho": 0.01}, "lowest_empty_state_shares": {"O": 0.42, "Si": 0.01, "Hf": 0.56, "Ho": 0.02}, "threshold_shift_V": -0.924, "largest_force_left_eV_per_angstrom": 0.099, "dopants": {"Ho": {"effective_coordination_number": 5.53, "oxygen_bond_angstrom": 2.252, "share_of_its_oxygens_on_Si": 0.26, "share_of_its_oxygens_on_Hf": 0.74}}, "Si_O_Si_bridges": 45, "oxygens_on_one_Si": 6, "O_O_bonds": 0}, "structure_from_the_learned_potentials": {"cell_angstrom": [10.5, 10.5, 28.0], "elements": "O Si O Si O O O Si Si Si Si O O O O O O O Si O O O O O O O O Si Si O O O Si Si Si Si O O O O O Si O Si Si O O Si O O O Si Si Si O O Si O O O O O O O O O O Si Si O O Si O O O Hf Hf O O O O Hf Hf O O Hf O O O Hf Hf O Hf O O O O O O Hf Hf Hf O Hf Hf O O O O O O O O O Hf Hf Hf O O O O Hf Hf O O O Hf O O Hf O Hf Hf O Hf O O O O Hf O O O O Ho Ho O O O Ho Ho O O O", "tags": "0001110010001000011100110010001011000011000011100001111111001111101111101221112211222212211111211122221112111111111222212222221111212121221222221111111111", "positions_angstrom": [[5.39, 8.342, 5.926], [2.246, 3.444, 6.01], [2.34, 6.485, 7.994], [2.415, 9.286, 11.463], [9.13, 5.301, 10.781], [6.156, 9.288, 12.887], [1.194, 2.421, 5.293], [0.856, 8.887, 6.509], [7.857, 4.523, 10.161], [4.861, 2.137, 6.625], [2.404, 6.354, 6.365], [0.125, 1.775, 7.618], [9.5, 9.79, 10.752], [1.341, 10.381, 6.071], [5.27, 7.155, 8.242], [6.27, 3.005, 6.637], [5.158, 4.375, 8.485], [3.173, 3.032, 10.038], [2.392, 1.868, 10.905], [5.263, 6.833, 12.637], [3.773, 2.955, 5.718], [7.704, 4.504, 8.52], [9.113, 8.726, 13.226], [8.371, 5.716, 16.834], [3.962, 6.274, 5.996], [1.108, 8.76, 8.106], [2.378, 8.24, 10.203], [6.443, 4.4, 7.49], [5.823, 9.786, 6.54], [7.312, 9.922, 5.951], [7.301, 0.523, 10.457], [1.628, 7.661, 5.77], [5.474, 5.352, 11.981], [6.931, 1.94, 11.166], [0.986, 2.712, 8.598], [5.941, 8.342, 9.098], [6.418, 5.698, 6.497], [5.719, 9.681, 8.169], [2.866, 0.343, 11.143], [1.016, 9.218, 12.246], [4.353, 1.982, 8.176], [0.433, 1.247, 6.114], [5.031, 0.62, 6.066], [8.786, 10.09, 6.504], [9.991, 9.812, 12.345], [5.177, 8.399, 10.509], [3.563, 8.766, 12.481], [1.553, 7.498, 9.008], [9.752, 8.802, 6.241], [9.444, 0.815, 5.652], [1.853, 4.984, 5.675], [2.623, 4.372, 12.226], [0.159, 5.153, 10.286], [5.088, 8.393, 12.117], [9.998, 0.719, 13.122], [2.328, 2.745, 12.292], [6.852, 3.29, 13.954], [5.585, 2.504, 10.456], [0.121, 3.906, 9.245], [8.699, 10.322, 8.119], [7.523, 8.476, 9.498], [6.554, 5.286, 10.797], [4.018, 4.847, 11.485], [0.389, 6.601, 9.622], [1.148, 1.721, 9.892], [2.088, 3.343, 7.609], [1.25, 4.994, 11.511], [8.291, 9.938, 9.68], [4.606, 3.068, 9.316], [8.053, 3.019, 10.716], [6.688, 2.085, 12.783], [5.295, 6.881, 6.64], [3.415, 0.402, 19.018], [7.73, 0.432, 22.703], [7.401, 9.182, 20.89], [4.597, 9.169, 18.56], [1.888, 3.726, 17.108], [8.471, 8.966, 16.789], [10.17, 0.436, 22.652], [4.873, 9.188, 20.694], [0.765, 7.442, 19.031], [7.496, 9.054, 14.322], [1.039, 3.931, 21.179], [2.478, 3.93, 22.705], [4.92, 7.436, 22.652], [8.875, 5.682, 22.279], [8.43, 3.528, 14.158], [7.729, 3.931, 22.707], [2.152, 2.181, 20.891], [4.411, 2.158, 18.698], [1.95, 0.358, 17.518], [8.139, 2.2, 16.939], [1.999, 7.588, 17.203], [8.652, 0.195, 18.704], [2.479, 0.43, 22.705], [0.742, 0.332, 19.099], [8.606, 4.096, 18.724], [5.771, 5.734, 16.973], [7.402, 2.183, 20.892], [3.624, 5.681, 22.28], [3.625, 9.18, 22.279], [6.289, 3.933, 21.18], [3.13, 2.082, 17.061], [9.822, 5.707, 18.471], [4.478, 5.528, 18.558], [2.151, 9.182, 20.89], [3.492, 7.327, 18.57], [5.985, 7.423, 19.017], [0.715, 9.19, 17.035], [3.366, 3.882, 18.968], [2.766, 5.031, 13.689], [0.719, 3.977, 18.756], [6.179, 3.32, 15.444], [6.609, 7.486, 15.189], [7.232, 4.055, 17.15], [1.038, 0.432, 21.179], [8.875, 2.182, 22.28], [10.17, 3.937, 22.649], [10.124, 2.189, 20.695], [5.92, 3.779, 18.745], [7.73, 7.431, 22.704], [1.039, 7.432, 21.177], [8.875, 9.181, 22.279], [2.479, 7.43, 22.703], [10.123, 9.191, 20.693], [10.123, 5.69, 20.694], [9.846, 9.057, 18.545], [0.529, 1.685, 16.8], [5.954, 0.688, 18.75], [7.161, 7.396, 17.261], [2.152, 5.68, 20.89], [7.367, 0.228, 17.183], [6.289, 7.432, 21.179], [7.711, 0.347, 15.142], [6.288, 0.431, 21.178], [3.278, 5.18, 16.787], [7.402, 5.681, 20.893], [10.17, 7.437, 22.65], [5.962, 9.204, 17.117], [3.624, 2.181, 22.281], [4.874, 2.187, 20.696], [4.919, 3.936, 22.652], [4.92, 0.433, 22.651], [4.873, 5.69, 20.695], [4.514, 6.059, 15.049], [9.698, 2.167, 18.561], [8.683, 7.384, 18.771], [3.223, 9.325, 17.046], [2.54, 7.162, 15.295], [9.685, 1.949, 14.896], [0.922, 5.788, 14.678], [0.616, 6.036, 16.857], [5.958, 4.565, 13.311], [0.822, 3.798, 15.374]]}, "structure_after_r2SCAN": {"cell_angstrom": [10.5, 10.5, 28.0], "elements": "O Si O Si O O O Si Si Si Si O O O O O O O Si O O O O O O O O Si Si O O O Si Si Si Si O O O O O Si O Si Si O O Si O O O Si Si Si O O Si O O O O O O O O O O Si Si O O Si O O O Hf Hf O O O O Hf Hf O O Hf O O O Hf Hf O Hf O O O O O O Hf Hf Hf O Hf Hf O O O O O O O O O Hf Hf Hf O O O O Hf Hf O O O Hf O O Hf O Hf Hf O Hf O O O O Hf O O O O Ho Ho O O O Ho Ho O O O", "tags": "0001110010001000011100110010001011000011000011100001111111001111101111101221112211222212211111211122221112111111111222212222221111212121221222221111111111", "positions_angstrom": [[5.39, 8.342, 5.926], [2.246, 3.444, 6.01], [2.34, 6.485, 7.994], [2.504, 9.264, 11.399], [9.12, 5.259, 10.788], [6.297, 9.079, 12.748], [1.194, 2.421, 5.293], [0.856, 8.887, 6.509], [7.852, 4.476, 10.159], [4.861, 2.137, 6.625], [2.404, 6.354, 6.365], [0.125, 1.775, 7.618], [9.54, 9.67, 10.636], [1.341, 10.381, 6.071], [5.27, 7.155, 8.242], [6.27, 3.005, 6.637], [5.158, 4.375, 8.485], [3.093, 2.992, 9.942], [2.396, 1.756, 10.796], [5.103, 6.707, 12.52], [3.773, 2.955, 5.718], [7.704, 4.504, 8.52], [9.282, 8.527, 13.063], [8.228, 5.42, 16.454], [3.962, 6.274, 5.996], [1.108, 8.76, 8.106], [2.432, 8.17, 10.189], [6.443, 4.4, 7.49], [5.823, 9.786, 6.54], [7.312, 9.922, 5.951], [7.299, 0.458, 10.387], [1.628, 7.661, 5.77], [5.4, 5.237, 11.897], [6.893, 1.858, 11.078], [0.986, 2.712, 8.598], [5.941, 8.342, 9.098], [6.418, 5.698, 6.497], [5.719, 9.681, 8.169], [2.977, 0.269, 10.931], [1.104, 9.292, 12.154], [4.353, 1.982, 8.176], [0.433, 1.247, 6.114], [5.031, 0.62, 6.066], [8.786, 10.09, 6.504], [10.032, 9.716, 12.214], [5.146, 8.372, 10.472], [3.624, 8.803, 12.471], [1.553, 7.498, 9.008], [9.752, 8.802, 6.241], [9.444, 0.815, 5.652], [1.853, 4.984, 5.675], [2.637, 4.196, 12.087], [0.146, 5.138, 10.287], [5.105, 8.304, 12.076], [9.889, 0.65, 12.901], [2.354, 2.581, 12.2], [6.565, 3.044, 13.872], [5.551, 2.476, 10.408], [0.121, 3.906, 9.245], [8.699, 10.322, 8.119], [7.525, 8.422, 9.456], [6.557, 5.236, 10.798], [3.982, 4.737, 11.292], [0.404, 6.591, 9.654], [1.099, 1.664, 9.86], [2.088, 3.343, 7.609], [1.215, 4.895, 11.528], [8.296, 9.874, 9.641], [4.573, 3.081, 9.299], [8.021, 2.964, 10.699], [6.569, 1.906, 12.67], [5.295, 6.881, 6.64], [3.276, 0.123, 18.539], [7.578, 0.113, 22.235], [7.25, 8.863, 20.422], [4.456, 8.879, 18.104], [1.764, 3.412, 16.645], [8.341, 8.649, 16.299], [10.019, 0.118, 22.184], [4.721, 8.869, 20.225], [0.628, 7.134, 18.57], [7.65, 8.748, 14.173], [0.887, 3.613, 20.71], [2.327, 3.612, 22.237], [4.768, 7.118, 22.184], [8.724, 5.363, 21.81], [8.089, 3.426, 14.232], [7.578, 3.613, 22.239], [2.001, 1.863, 20.422], [4.295, 1.868, 18.213], [1.831, 0.071, 17.049], [8.029, 1.913, 16.58], [1.859, 7.304, 16.768], [8.535, -0.115, 18.25], [2.328, 0.112, 22.236], [0.61, 0.03, 18.626], [8.482, 3.794, 18.316], [5.623, 5.424, 16.567], [7.25, 1.864, 20.423], [3.472, 5.362, 21.811], [3.473, 8.862, 21.81], [6.137, 3.614, 20.712], [3.006, 1.784, 16.574], [9.685, 5.42, 18.012], [4.312, 5.231, 18.131], [2.0, 8.863, 20.422], [3.354, 7.052, 18.135], [5.825, 7.115, 18.575], [0.578, 8.917, 16.573], [3.215, 3.554, 18.483], [2.818, 4.788, 13.553], [0.578, 3.703, 18.266], [5.811, 2.848, 15.285], [6.561, 7.169, 14.826], [7.12, 3.755, 16.761], [0.887, 0.113, 20.711], [8.724, 1.864, 21.812], [10.019, 3.618, 22.181], [9.973, 1.87, 20.226], [5.784, 3.496, 18.352], [7.578, 7.113, 22.236], [0.888, 7.113, 20.708], [8.723, 8.863, 21.811], [2.328, 7.112, 22.234], [9.972, 8.872, 20.225], [9.971, 5.372, 20.225], [9.731, 8.765, 18.094], [0.412, 1.472, 16.393], [5.82, 0.383, 18.326], [7.025, 7.074, 16.864], [2.0, 5.362, 20.422], [7.228, -0.035, 16.785], [6.137, 7.113, 20.71], [7.671, 0.125, 14.795], [6.137, 0.112, 20.71], [3.051, 5.004, 16.41], [7.25, 5.362, 20.424], [10.019, 7.118, 22.181], [5.845, 8.913, 16.684], [3.473, 1.862, 21.812], [4.722, 1.869, 20.228], [4.768, 3.617, 22.183], [4.769, 0.115, 22.182], [4.721, 5.372, 20.227], [4.372, 5.921, 14.758], [9.583, 1.872, 18.135], [8.551, 7.113, 18.339], [3.096, 9.033, 16.592], [2.395, 6.978, 14.854], [9.525, 1.84, 14.637], [0.856, 5.576, 14.253], [0.399, 5.849, 16.349], [5.748, 4.385, 13.233], [0.669, 3.575, 14.93]]}, "notes_on_the_results": {"known_limit": "Where our DFT code holds a lanthanide's 4f shell in the core, it uses pslibrary's PAW files with an added f projector. That projector was set by agreement with VASP, so a repeat in VASP isn't wholly independent. "}, "run_times": ["melt and quench of 2 cells with the learned potential PET-MAD, 64 runs (154 atoms): 1,901 to 5,498 s each on 4 vCPUs (AMD EPYC, Intel Xeon).", "r²SCAN relaxation in our DFT code, 128 runs (154 atoms): 103 to 530 s each on 16 vCPUs (AMD EPYC, Intel Xeon).", "HSE06 single point in our DFT code, 4 runs (154 atoms): 610 to 1,066 s each on 16 vCPUs (AMD EPYC, Intel Xeon)."]}